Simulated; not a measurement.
{"material": "Os on InAlP₂(001)", "family": "semiconductors under one contact", "design": {"semiconductor": "InAlP2", "face": "(001)", "contact": "Os"}, "name": "Os on InAlP₂(001)", "semiconductor": "InAlP2", "semiconductor_face": "(001)", "contact": "Os", "contact_structure": "hcp", "contact_space_group": "P6_3/mmc", "spin": "none, so any magnetic order is left out", "terminating_element": null, "segregated_element": null, "method": "Periodic cells of alternating semiconductor and contact, each with two interfaces and its own orientation of the contact, which takes the strain. The learned potential PET-MAD chose each cell's endings and arrangement. Our DFT code then relaxed all but the semiconductor's middle in r²SCAN (PAW, 480 eV). A barrier joins r²SCAN's Fermi level to the bulk's HSE06 band edges through the electrostatic potential in that middle, with spin–orbit coupling in the valence edge. It and the interface energy are means of the cell's two interfaces. The interface energy is against the bulk semiconductor and the strained contact, whose strain energy is the learned potential's, at the chemical potentials given, which are in the middle of any range that is left free, and against the pure element for any added atoms. That with no reservoir has each cell at the potentials that favour it least, of those that the two crystals allow with the difference between the two mixed elements held as given. A relaxation has settled once its forces are under 0.12 eV/Å and the next step promises under 0.03 eV, or once they are under 0.35 eV/Å and two steps have gained under 0.03 eV.", "check_against_measurements": {"summary": "The calculated electron barriers were compared with 84 published values, for cleanly laid metals and a few silicides on 16 semiconductors, and their difference between two semiconductors under one contact was 0.42 eV off (root mean square), or 0.38 eV without two partly finished cases. Diamond, SiC, GaN and ZnO were then set aside, as their barriers had been 0.6 to 1.2 eV off in separate checks of changing the contact, and on the other eleven it was 0.30 eV off, against 0.58 eV for predicting none, with barriers that were 0.16 eV too low on average, and nearly 0.4 eV on ZnS, ZnTe and CdTe. The difference between two contacts on one III–V crystal was worse than predicting none, and so was that between two nitrides or other such compounds on Si or Ge. On Ge, counting a later comparison, six of the seven contacts that were calculated under 0.35 eV measure 0.49 to 0.60. The ordered alloys, InAs, GaSb, AlSb, AlP, BP, BAs, BeTe, CdSe, the polar faces of CdS, compound contacts on any of these but Si and Ge, hole barriers, interface energies and the effect of changing the face are unchecked.", "properties": {"electron barrier": {"bar": "missed, with an error in a change of 0.42 eV, against a bar of 0.40 and 1.50 for predicting no change, once two partly finished cases are counted", "least_change_taken_as_resolved": "0.45 eV"}}, "failed": {"a barrier's change between two contacts on one III–V crystal": "an error in a change of 0.22 eV, against a bar of 0.40 and 0.17 for predicting no change", "a barrier's change between two nitrides or other such compounds on Si or Ge": "an error in a change of 0.36 eV, against a bar of 0.40 and 0.26 for predicting no change"}}, "notes": ["every interface is clean and at 0 K; the search lets the outer 3 to 4 Å of each crystal mix, which for a reactive metal can take up most or all of the contact, as that may be only 11 Å thick", "the search is short and can miss the lowest arrangement, and the barriers have no image lowering or band bending", "the k-mesh is shifted to leave out the zone's centre, so states at a band's very edge aren't sampled; a negative barrier means that the Fermi level lies in the band, and its size is rough", "VASP supplied the band edges' small steps from the k-mesh to the true extrema, and the spin–orbit shift", "the two mixed elements' chemical potentials differ as the energies of formation of InP and AlP do, or as nearly as the contact allows", "InAlP₂ is an ordered crystal, which stands for the alloy with equal parts"], "caution": "Some of these results are doubtful; see the notes after them.", "electron_barrier_eV": 1.07, "hole_barrier_eV": 1.16, "hse06_band_gap_eV": 2.23, "interface_energy_J_per_m2": 1.56, "interface_energy_with_no_reservoir_J_per_m2": 1.82, "values_are": "means over the cells", "cells_without_a_result": 0, "barrier_standard_error_eV": 0.13, "barrier_standard_error_is": "from these cells' scatter", "chemical_potentials_against_the_elements_eV": {"In": -0.36, "Al": -1.1, "P": -0.36, "Os": 0.0}, "cells": [{"contact_face": "(10-10)", "contact_strains_percent": [3.6, -1.5], "area_angstrom2": 48.3, "formula": "Al12In12Os48P29", "electron_barrier_eV": 1.32, "hole_barrier_eV": 0.91, "interface_energy_J_per_m2": 1.43, "k_mesh": [6, 4, 1], "largest_force_eV_per_angstrom": 0.102, "relaxation_settled": true, "thickest_mixed_layer_angstrom": 0.0, "contact_atoms": 48, "contact_atoms_over_3.6_angstrom_from_the_semiconductors": 32, "structure_from_the_learned_potential": {"lattice_angstrom": [[4.012, 4.012, 0.0], [-8.024, 4.012, 0.0], [3.216, -2.771, 38.499]], "species": ["Os", "Os", "Os", "Os", "Os", "Os", "Os", "Os", "Os", "Os", "Os", "Os", "Os", "Os", "Os", "Os", "P", "P", "P", "P", "In", "In", "In", "P", "P", "P", "Al", "Al", "Al", "P", "P", "P", "In", "In", "In", "P", "P", "P", "Al", "Al", "Al", "P", "P", "P", "In", "In", "In", "P", "P", "P", "Al", "Al", "Al", "P", "P", "P", "In", "In", "In", "P", "P", "P", "Al", "Al", "Al", "P", "P", "P", "P", "Os", "Os", "Os", "Os", "Os", "Os", "Os", "Os", "Os", "Os", "Os", "Os", "Os", "Os", "Os", "Os", "Os", "Os", "Os", "Os", "Os", "Os", "Os", "Os", "Os", "Os", "Os", "Os", "Os", "Os", "Os", "Os"], "cartesian_positions_angstrom": [[-0.257, 3.633, -16.095], [-2.26, 1.634, -16.067], [-3.262, 6.648, -16.041], [-5.269, 4.64, -16.039], [-0.77, 6.124, -15.28], [2.237, 3.128, -15.274], [-2.754, 4.149, -15.271], [0.254, 1.136, -15.262], [-1.2, 2.691, -13.748], [0.708, 4.593, -13.719], [-4.284, 5.648, -13.711], [-6.265, 3.627, -13.705], [-3.735, 3.113, -12.998], [3.25, 4.172, -12.968], [-1.794, 5.162, -12.849], [1.274, 2.118, -12.84], [-2.245, 1.683, -11.863], [-0.286, 3.645, -11.73], [-3.849, 4.88, -11.554], [-6.955, 4.161, -11.516], [-1.919, 6.154, -10.09], [2.088, 2.458, -10.026], [-1.974, 1.313, -9.394], [-3.938, 6.058, -8.344], [0.148, 1.991, -8.263], [-0.101, 6.038, -8.282], [-4.012, 4.071, -7.042], [-3.941, 8.007, -6.976], [-0.06, 4.0, -6.983], [-5.972, 4.013, -5.671], [2.007, 4.021, -5.725], [-2.042, 4.002, -5.688], [-2.006, 6.018, -4.14], [-6.018, 6.018, -4.14], [-2.006, 2.006, -4.14], [0.0, 6.018, -2.588], [-4.012, 6.018, -2.588], [0.0, 2.006, -2.588], [-4.012, 4.012, -1.294], [0.0, 0.0, -1.294], [0.0, 4.012, -1.294], [-6.018, 4.012, 0.0], [2.006, 4.012, 0.0], [-2.006, 4.012, 0.0], [-2.006, 6.018, 1.552], [-6.018, 6.018, 1.552], [-2.006, 2.006, 1.552], [0.0, 6.018, 3.104], [-4.012, 6.018, 3.104], [0.0, 2.006, 3.104], [-4.012, 4.012, 4.398], [0.0, 0.0, 4.398], [0.0, 4.012, 4.398], [-6.007, 3.965, 5.727], [2.02, 3.968, 5.675], [-2.028, 4.046, 5.678], [-2.141, 2.0, 7.156], [-6.008, 5.979, 7.26], [-1.901, 5.982, 7.344], [-0.095, 2.188, 8.647], [-3.985, 6.163, 8.861], [-3.942, 2.076, 8.888], [-0.281, 0.231, 9.854], [-0.025, 4.074, 10.087], [-3.61, 5.328, 11.037], [-1.975, 3.664, 11.518], [1.992, 4.093, 11.559], [-5.122, 2.844, 11.637], [-6.978, 4.855, 11.686], [-0.026, 3.903, 12.912], [-5.063, 4.841, 13.013], [-2.054, 1.883, 13.03], [-3.035, 6.91, 13.037], [2.456, 3.374, 13.774], [-2.523, 4.387, 13.797], [0.45, 1.405, 13.829], [-4.549, 2.351, 13.837], [-4.06, 5.878, 15.359], [0.957, 4.868, 15.364], [-1.036, 2.886, 15.37], [-6.062, 3.875, 15.388], [-0.552, 0.36, 16.126], [-3.546, 3.382, 16.13], [1.465, 2.376, 16.141], [-1.552, 5.376, 16.141], [-5.058, 4.878, 17.727], [-0.043, 3.877, 17.732], [-3.054, 6.887, 17.722], [-2.05, 1.871, 17.716], [-2.55, 4.38, 18.506], [2.468, 3.379, 18.505], [-4.557, 2.371, 18.503], [0.454, 1.368, 18.501], [-4.051, 5.887, 20.086], [0.958, 4.88, 20.081], [-6.068, 3.871, 20.08], [-1.05, 2.873, 20.082], [-1.543, 5.38, 20.869], [-0.55, 0.371, 20.868], [-3.552, 3.368, 20.854], [1.453, 2.375, 20.848]]}, "structure_relaxed_in_r2scan": {"lattice_angstrom": [[4.012, 4.012, 0.0], [-8.024, 4.012, 0.0], [3.23, -2.767, 38.493]], "species": ["Os", "Os", "Os", "Os", "Os", "Os", "Os", "Os", "Os", "Os", "Os", "Os", "Os", "Os", "Os", "Os", "P", "P", "P", "P", "In", "In", "In", "P", "P", "P", "Al", "Al", "Al", "P", "P", "P", "In", "In", "In", "P", "P", "P", "Al", "Al", "Al", "P", "P", "P", "In", "In", "In", "P", "P", "P", "Al", "Al", "Al", "P", "P", "P", "In", "In", "In", "P", "P", "P", "Al", "Al", "Al", "P", "P", "P", "P", "Os", "Os", "Os", "Os", "Os", "Os", "Os", "Os", "Os", "Os", "Os", "Os", "Os", "Os", "Os", "Os", "Os", "Os", "Os", "Os", "Os", "Os", "Os", "Os", "Os", "Os", "Os", "Os", "Os", "Os", "Os", "Os"], "cartesian_positions_angstrom": [[-0.27, 3.623, -16.083], [-2.276, 1.625, -16.049], [-3.276, 6.639, -16.038], [-5.282, 4.637, -16.026], [-0.787, 6.11, -15.286], [2.222, 3.122, -15.28], [-2.76, 4.141, -15.283], [0.242, 1.125, -15.274], [-1.195, 2.699, -13.716], [0.7, 4.584, -13.68], [-4.285, 5.648, -13.729], [-6.278, 3.626, -13.717], [-3.738, 3.115, -13.01], [3.25, 4.17, -12.971], [-1.805, 5.164, -12.842], [1.269, 2.108, -12.831], [-2.242, 1.688, -11.845], [-0.316, 3.633, -11.668], [-3.837, 4.858, -11.553], [-6.977, 4.178, -11.517], [-1.91, 6.155, -10.084], [2.112, 2.469, -10.039], [-1.964, 1.355, -9.366], [-3.926, 6.06, -8.36], [0.171, 1.986, -8.267], [-0.1, 6.037, -8.281], [-4.014, 4.072, -7.036], [-3.937, 8.004, -6.974], [-0.055, 3.994, -6.979], [-5.972, 4.014, -5.671], [2.012, 4.02, -5.723], [-2.041, 4.005, -5.69], [-2.006, 6.018, -4.14], [-6.018, 6.018, -4.14], [-2.006, 2.006, -4.14], [0.0, 6.018, -2.588], [-4.012, 6.018, -2.588], [0.0, 2.006, -2.588], [-4.012, 4.012, -1.294], [0.0, 0.0, -1.294], [0.0, 4.012, -1.294], [-6.018, 4.012, 0.0], [2.006, 4.012, 0.0], [-2.006, 4.012, 0.0], [-2.006, 6.018, 1.552], [-6.018, 6.018, 1.552], [-2.006, 2.006, 1.552], [0.0, 6.018, 3.104], [-4.012, 6.018, 3.104], [0.0, 2.006, 3.104], [-4.012, 4.012, 4.398], [0.0, 0.0, 4.398], [0.0, 4.012, 4.398], [-6.007, 3.974, 5.731], [2.023, 3.972, 5.676], [-2.025, 4.062, 5.682], [-2.159, 2.008, 7.135], [-5.998, 5.988, 7.255], [-1.892, 6.0, 7.347], [-0.1, 2.203, 8.626], [-3.981, 6.174, 8.882], [-3.93, 2.137, 8.902], [-0.282, 0.258, 9.836], [-0.039, 4.107, 10.027], [-3.582, 5.33, 11.058], [-1.933, 3.622, 11.508], [1.968, 4.09, 11.571], [-5.113, 2.796, 11.663], [-7.016, 4.862, 11.707], [-0.029, 3.888, 12.932], [-5.087, 4.818, 12.998], [-2.055, 1.878, 13.029], [-3.028, 6.924, 13.052], [2.456, 3.365, 13.786], [-2.531, 4.385, 13.783], [0.444, 1.403, 13.861], [-4.548, 2.342, 13.858], [-4.068, 5.865, 15.358], [0.952, 4.857, 15.368], [-1.039, 2.892, 15.37], [-6.058, 3.875, 15.413], [-0.553, 0.358, 16.117], [-3.547, 3.374, 16.128], [1.463, 2.371, 16.141], [-1.558, 5.372, 16.135], [-5.049, 4.884, 17.733], [-0.04, 3.879, 17.74], [-3.063, 6.877, 17.729], [-2.049, 1.865, 17.725], [-2.552, 4.374, 18.502], [2.47, 3.375, 18.506], [-4.561, 2.371, 18.495], [0.461, 1.366, 18.496], [-4.047, 5.886, 20.098], [0.958, 4.884, 20.086], [-6.066, 3.87, 20.091], [-1.044, 2.868, 20.088], [-1.545, 5.374, 20.86], [-0.552, 0.367, 20.863], [-3.546, 3.37, 20.849], [1.46, 2.38, 20.842]]}}, {"contact_face": "(0001)", "contact_strains_percent": [3.6, -0.3], "area_angstrom2": 80.5, "formula": "Al20In20Os96P47", "electron_barrier_eV": 0.99, "hole_barrier_eV": 1.24, "interface_energy_J_per_m2": 1.52, "rough_electron_barriers_at_the_semiconductors_upper_and_lower_faces_from_the_field_in_its_middle_eV": [1.08, 0.91], "k_mesh": [6, 2, 1], "largest_force_eV_per_angstrom": 0.076, "relaxation_settled": true, "thickest_mixed_layer_angstrom": 0.0, "contact_atoms": 96, "contact_atoms_over_3.6_angstrom_from_the_semiconductors": 72, "structure_from_the_learned_potential": {"lattice_angstrom": [[4.012, 4.012, 0.0], [-12.035, 8.024, 0.0], [-6.529, 2.48, 41.454]], "species": ["Os", "Os", "Os", "Os", "Os", "Os", "Os", "Os", "Os", "Os", "Os", "Os", "Os", "Os", "Os", "Os", "Os", "Os", "Os", "Os", "Os", "Os", "Os", "Os", "P", "P", "P", "P", "P", "P", "In", "In", "In", "In", "In", "P", "P", "P", "P", "P", "Al", "Al", "Al", "Al", "Al", "P", "P", "P", "P", "P", "In", "In", "In", "In", "In", "P", "P", "P", "P", "P", "Al", "Al", "Al", "Al", "Al", "P", "P", "P", "P", "P", "In", "In", "In", "In", "In", "P", "P", "P", "P", "P", "Al", "Al", "Al", "Al", "Al", "P", "P", "P", "P", "P", "In", "In", "In", "In", "In", "P", "P", "P", "P", "P", "Al", "Al", "Al", "Al", "Al", "P", "P", "P", "P", "P", "P", "Os", "Os", "Os", "Os", "Os", "Os", "Os", "Os", "Os", "Os", "Os", "Os", "Os", "Os", "Os", "Os", "Os", "Os", "Os", "Os", "Os", "Os", "Os", "Os", "Os", "Os", "Os", "Os", "Os", "Os", "Os", "Os", "Os", "Os", "Os", "Os", "Os", "Os", "Os", "Os", "Os", "Os", "Os", "Os", "Os", "Os", "Os", "Os", "Os", "Os", "Os", "Os", "Os", "Os", "Os", "Os", "Os", "Os", "Os", "Os", "Os", "Os", "Os", "Os", "Os", "Os", "Os", "Os", "Os", "Os", "Os", "Os"], "cartesian_positions_angstrom": [[-3.232, 4.86, -15.398], [-7.226, 10.863, -15.403], [0.078, 1.522, -15.397], [-3.889, 7.524, -15.396], [-2.56, 2.159, -15.389], [-5.922, 5.497, -15.383], [-9.249, 8.839, -15.38], [-1.234, 6.853, -15.381], [-6.587, 8.212, -15.374], [2.123, 3.534, -15.374], [-0.545, 4.191, -15.373], [-8.589, 6.225, -15.358], [-5.442, 7.06, -13.34], [-10.825, 8.381, -13.335], [-8.742, 10.39, -13.331], [-7.482, 5.036, -13.31], [-0.105, 5.75, -13.277], [-2.113, 3.686, -13.251], [0.565, 3.027, -13.223], [-4.886, 4.354, -13.226], [-2.789, 6.478, -13.219], [-6.126, 9.769, -13.228], [-1.417, 1.102, -13.2], [-8.178, 7.738, -13.114], [-3.296, 4.796, -11.61], [2.248, 3.414, -11.6], [-0.548, 4.223, -11.544], [-6.452, 8.017, -11.508], [-2.378, 8.139, -11.43], [-9.773, 7.856, -11.368], [-1.903, 1.996, -10.465], [-6.046, 9.928, -9.78], [-6.051, 6.087, -9.778], [-2.013, 6.154, -9.739], [-9.996, 9.804, -9.661], [0.187, 6.066, -8.482], [-0.13, 1.984, -8.405], [-8.052, 6.0, -8.206], [-4.041, 6.065, -8.203], [-7.993, 10.02, -8.17], [0.016, 4.036, -7.131], [-3.95, 3.985, -7.029], [-0.046, 0.055, -6.986], [-8.041, 8.009, -6.917], [-4.0, 8.032, -6.902], [-10.069, 8.034, -5.688], [-1.948, 8.009, -5.703], [-6.023, 8.019, -5.66], [1.96, 4.011, -5.722], [-1.951, 4.023, -5.74], [-6.018, 10.03, -4.14], [-2.006, 6.018, -4.14], [-6.018, 6.018, -4.14], [2.006, 2.006, -4.14], [-2.006, 2.006, -4.14], [-8.024, 6.018, -2.588], [0.0, 6.018, -2.588], [-4.012, 6.018, -2.588], [-8.024, 10.03, -2.588], [0.0, 2.006, -2.588], [-8.024, 8.024, -1.294], [-4.012, 4.012, -1.294], [-4.012, 8.024, -1.294], [0.0, 0.0, -1.294], [0.0, 4.012, -1.294], [-10.03, 8.024, 0.0], [-2.006, 8.024, 0.0], [-6.018, 8.024, 0.0], [2.006, 4.012, 0.0], [-2.006, 4.012, 0.0], [-6.018, 10.03, 1.552], [-2.006, 6.018, 1.552], [-6.018, 6.018, 1.552], [2.006, 2.006, 1.552], [-2.006, 2.006, 1.552], [-8.024, 6.018, 3.104], [0.0, 6.018, 3.104], [-4.012, 6.018, 3.104], [-8.024, 10.03, 3.104], [0.0, 2.006, 3.104], [-8.024, 8.024, 4.398], [-4.012, 4.012, 4.398], [-4.012, 8.024, 4.398], [0.0, 0.0, 4.398], [0.0, 4.012, 4.398], [-10.021, 7.971, 5.674], [-2.001, 8.072, 5.759], [-6.014, 7.946, 5.738], [2.001, 3.987, 5.632], [-2.016, 4.09, 5.69], [-2.002, 2.014, 7.09], [1.962, 1.98, 7.151], [-5.951, 9.974, 7.236], [-2.084, 6.073, 7.321], [-5.994, 6.016, 7.45], [-8.056, 10.082, 8.642], [0.078, 5.952, 8.674], [-0.054, 1.943, 8.684], [-8.084, 5.93, 8.968], [-3.962, 6.116, 9.092], [-8.298, 8.116, 9.894], [0.062, 3.939, 9.944], [-3.837, 3.88, 10.054], [3.886, 3.981, 10.032], [-4.021, 8.142, 10.77], [-10.224, 8.332, 11.275], [-1.845, 3.736, 11.332], [1.932, 3.642, 11.412], [-5.937, 5.606, 11.472], [-1.381, 6.834, 11.506], [-6.64, 8.316, 11.51], [1.609, 1.922, 13.035], [-3.672, 3.331, 13.11], [-2.488, 8.006, 13.141], [-1.775, 5.245, 13.143], [-5.052, 8.709, 13.167], [-7.132, 6.672, 13.184], [3.628, 3.984, 13.174], [-4.417, 6.002, 13.216], [0.926, 4.676, 13.24], [-7.76, 9.384, 13.25], [-1.102, 2.634, 13.245], [-9.8, 7.308, 13.288], [0.091, 1.526, 15.287], [2.067, 3.532, 15.292], [-3.293, 4.865, 15.299], [-9.325, 8.902, 15.306], [-5.972, 5.546, 15.305], [-0.632, 4.203, 15.3], [-2.638, 2.21, 15.306], [-1.273, 6.896, 15.302], [-6.626, 8.228, 15.322], [-3.971, 7.559, 15.322], [-7.323, 10.9, 15.334], [-8.631, 6.186, 15.352], [1.607, 1.993, 17.465], [-7.762, 9.336, 17.475], [3.608, 4.002, 17.469], [-9.761, 7.339, 17.476], [-7.078, 6.672, 17.472], [-4.414, 5.995, 17.471], [-1.739, 5.336, 17.448], [-5.086, 8.666, 17.487], [-2.404, 8.005, 17.455], [-3.746, 3.325, 17.464], [-1.065, 2.649, 17.459], [0.937, 4.657, 17.458], [-9.311, 8.89, 19.62], [-6.636, 8.219, 19.626], [-7.305, 10.897, 19.614], [-8.637, 6.216, 19.619], [-5.965, 5.543, 19.614], [-3.286, 4.877, 19.611], [-0.618, 4.209, 19.604], [-3.955, 7.549, 19.617], [-1.285, 6.881, 19.614], [-2.62, 2.203, 19.607], [0.054, 1.536, 19.617], [2.059, 3.541, 19.616], [1.603, 1.988, 21.769], [-7.756, 9.344, 21.766], [3.61, 3.993, 21.77], [-9.763, 7.333, 21.766], [-7.087, 6.663, 21.769], [-4.412, 5.994, 21.76], [-1.738, 5.328, 21.766], [-5.08, 8.676, 21.766], [-2.404, 8.008, 21.764], [-3.742, 3.325, 21.762], [-1.069, 2.658, 21.761], [0.936, 4.664, 21.757], [-9.306, 8.886, 23.908], [-6.634, 8.218, 23.905], [-7.303, 10.889, 23.921], [-8.636, 6.211, 23.926], [-5.958, 5.55, 23.92], [-3.296, 4.874, 23.915], [-0.607, 4.209, 23.908], [-3.963, 7.545, 23.9], [-1.285, 6.887, 23.907], [-2.619, 2.201, 23.913], [0.046, 1.534, 23.916], [2.05, 3.546, 23.911]]}, "structure_relaxed_in_r2scan": {"lattice_angstrom": [[4.012, 4.012, 0.0], [-12.035, 8.024, 0.0], [-6.571, 2.562, 41.405]], "species": ["Os", "Os", "Os", "Os", "Os", "Os", "Os", "Os", "Os", "Os", "Os", "Os", "Os", "Os", "Os", "Os", "Os", "Os", "Os", "Os", "Os", "Os", "Os", "Os", "P", "P", "P", "P", "P", "P", "In", "In", "In", "In", "In", "P", "P", "P", "P", "P", "Al", "Al", "Al", "Al", "Al", "P", "P", "P", "P", "P", "In", "In", "In", "In", "In", "P", "P", "P", "P", "P", "Al", "Al", "Al", "Al", "Al", "P", "P", "P", "P", "P", "In", "In", "In", "In", "In", "P", "P", "P", "P", "P", "Al", "Al", "Al", "Al", "Al", "P", "P", "P", "P", "P", "In", "In", "In", "In", "In", "P", "P", "P", "P", "P", "Al", "Al", "Al", "Al", "Al", "P", "P", "P", "P", "P", "P", "Os", "Os", "Os", "Os", "Os", "Os", "Os", "Os", "Os", "Os", "Os", "Os", "Os", "Os", "Os", "Os", "Os", "Os", "Os", "Os", "Os", "Os", "Os", "Os", "Os", "Os", "Os", "Os", "Os", "Os", "Os", "Os", "Os", "Os", "Os", "Os", "Os", "Os", "Os", "Os", "Os", "Os", "Os", "Os", "Os", "Os", "Os", "Os", "Os", "Os", "Os", "Os", "Os", "Os", "Os", "Os", "Os", "Os", "Os", "Os", "Os", "Os", "Os", "Os", "Os", "Os", "Os", "Os", "Os", "Os", "Os", "Os"], "cartesian_positions_angstrom": [[-3.192, 4.805, -15.373], [-7.202, 10.792, -15.411], [0.125, 1.463, -15.385], [-3.868, 7.454, -15.399], [-2.526, 2.125, -15.362], [-5.866, 5.459, -15.369], [-9.199, 8.802, -15.379], [-1.204, 6.797, -15.351], [-6.539, 8.158, -15.394], [2.15, 3.478, -15.372], [-0.522, 4.122, -15.364], [-8.571, 6.163, -15.364], [-5.421, 7.024, -13.331], [-10.762, 8.314, -13.343], [-8.719, 10.378, -13.339], [-7.451, 4.988, -13.334], [-0.062, 5.656, -13.288], [-2.043, 3.613, -13.163], [0.622, 2.966, -13.194], [-4.853, 4.306, -13.206], [-2.751, 6.451, -13.22], [-6.106, 9.663, -13.273], [-1.382, 1.006, -13.24], [-8.152, 7.707, -13.082], [-3.266, 4.815, -11.622], [2.304, 3.37, -11.553], [-0.448, 4.188, -11.497], [-6.431, 7.995, -11.498], [-2.358, 8.155, -11.414], [-9.735, 7.911, -11.302], [-1.933, 1.991, -10.518], [-6.082, 9.951, -9.8], [-6.085, 6.114, -9.723], [-2.066, 6.18, -9.705], [-9.983, 9.798, -9.591], [0.166, 6.074, -8.522], [-0.169, 1.975, -8.448], [-8.096, 5.993, -8.196], [-4.07, 6.07, -8.176], [-7.981, 10.024, -8.129], [-0.004, 4.031, -7.162], [-3.96, 3.974, -7.031], [-0.068, 0.064, -6.985], [-8.057, 8.004, -6.909], [-4.013, 8.039, -6.883], [-10.087, 8.04, -5.68], [-1.954, 8.01, -5.695], [-6.038, 8.018, -5.648], [1.933, 4.014, -5.726], [-1.959, 4.024, -5.742], [-6.018, 10.03, -4.14], [-2.006, 6.018, -4.14], [-6.018, 6.018, -4.14], [2.006, 2.006, -4.14], [-2.006, 2.006, -4.14], [-8.024, 6.018, -2.588], [0.0, 6.018, -2.588], [-4.012, 6.018, -2.588], [-8.024, 10.03, -2.588], [0.0, 2.006, -2.588], [-8.024, 8.024, -1.294], [-4.012, 4.012, -1.294], [-4.012, 8.024, -1.294], [0.0, 0.0, -1.294], [0.0, 4.012, -1.294], [-10.03, 8.024, 0.0], [-2.006, 8.024, 0.0], [-6.018, 8.024, 0.0], [2.006, 4.012, 0.0], [-2.006, 4.012, 0.0], [-6.018, 10.03, 1.552], [-2.006, 6.018, 1.552], [-6.018, 6.018, 1.552], [2.006, 2.006, 1.552], [-2.006, 2.006, 1.552], [-8.024, 6.018, 3.104], [0.0, 6.018, 3.104], [-4.012, 6.018, 3.104], [-8.024, 10.03, 3.104], [0.0, 2.006, 3.104], [-8.024, 8.024, 4.398], [-4.012, 4.012, 4.398], [-4.012, 8.024, 4.398], [0.0, 0.0, 4.398], [0.0, 4.012, 4.398], [-10.019, 7.969, 5.673], [-2.001, 8.065, 5.75], [-6.016, 7.939, 5.734], [2.001, 3.977, 5.632], [-2.013, 4.075, 5.68], [-1.984, 2.002, 7.092], [1.969, 1.972, 7.166], [-5.937, 9.966, 7.238], [-2.077, 6.055, 7.306], [-6.004, 6.0, 7.452], [-8.04, 10.072, 8.639], [0.084, 5.929, 8.667], [-0.051, 1.924, 8.7], [-8.082, 5.871, 8.992], [-3.951, 6.075, 9.069], [-8.28, 8.082, 9.855], [0.092, 3.922, 9.941], [-3.826, 3.855, 10.023], [3.911, 3.957, 10.057], [-4.047, 8.03, 10.81], [-10.177, 8.34, 11.242], [-1.84, 3.75, 11.332], [1.946, 3.637, 11.424], [-5.956, 5.704, 11.457], [-1.339, 6.873, 11.557], [-6.657, 8.379, 11.504], [1.632, 1.927, 13.029], [-3.66, 3.35, 13.133], [-2.515, 8.088, 13.094], [-1.772, 5.258, 13.137], [-5.098, 8.715, 13.22], [-7.145, 6.736, 13.182], [3.584, 4.002, 13.212], [-4.454, 6.038, 13.225], [0.934, 4.692, 13.242], [-7.745, 9.41, 13.284], [-1.106, 2.655, 13.274], [-9.802, 7.361, 13.316], [0.08, 1.541, 15.303], [2.063, 3.567, 15.329], [-3.297, 4.889, 15.28], [-9.317, 8.935, 15.33], [-5.979, 5.575, 15.317], [-0.62, 4.242, 15.299], [-2.647, 2.225, 15.323], [-1.278, 6.919, 15.303], [-6.632, 8.249, 15.336], [-3.958, 7.574, 15.312], [-7.333, 10.925, 15.357], [-8.634, 6.217, 15.357], [1.605, 2.025, 17.444], [-7.758, 9.37, 17.469], [3.59, 4.021, 17.466], [-9.762, 7.37, 17.453], [-7.087, 6.7, 17.447], [-4.42, 6.015, 17.477], [-1.747, 5.37, 17.429], [-5.094, 8.693, 17.477], [-2.408, 8.032, 17.434], [-3.758, 3.348, 17.447], [-1.068, 2.68, 17.435], [0.927, 4.688, 17.463], [-9.314, 8.906, 19.615], [-6.639, 8.234, 19.617], [-7.299, 10.918, 19.608], [-8.639, 6.23, 19.618], [-5.971, 5.566, 19.614], [-3.283, 4.889, 19.586], [-0.627, 4.229, 19.581], [-3.958, 7.573, 19.586], [-1.289, 6.899, 19.609], [-2.62, 2.228, 19.6], [0.052, 1.551, 19.602], [2.058, 3.554, 19.619], [1.595, 2.017, 21.743], [-7.769, 9.379, 21.759], [3.601, 4.012, 21.76], [-9.768, 7.363, 21.74], [-7.096, 6.687, 21.743], [-4.421, 6.027, 21.735], [-1.744, 5.36, 21.743], [-5.087, 8.7, 21.766], [-2.417, 8.037, 21.731], [-3.756, 3.35, 21.734], [-1.079, 2.694, 21.729], [0.925, 4.693, 21.739], [-9.315, 8.902, 23.894], [-6.647, 8.237, 23.87], [-7.294, 10.911, 23.91], [-8.646, 6.234, 23.917], [-5.97, 5.564, 23.918], [-3.302, 4.901, 23.887], [-0.616, 4.222, 23.879], [-3.962, 7.57, 23.882], [-1.287, 6.913, 23.9], [-2.621, 2.229, 23.903], [0.04, 1.55, 23.88], [2.048, 3.567, 23.904]]}}, {"contact_face": "(0001)", "contact_strains_percent": [1.5, -2.3], "area_angstrom2": 96.6, "formula": "Al24In24Os120P55", "electron_barrier_eV": 0.9, "hole_barrier_eV": 1.33, "interface_energy_J_per_m2": 1.73, "k_mesh": [4, 2, 1], "largest_force_eV_per_angstrom": 0.065, "relaxation_settled": true, "thickest_mixed_layer_angstrom": 0.0, "contact_atoms": 120, "contact_atoms_over_3.6_angstrom_from_the_semiconductors": 90, "structure_from_the_learned_potential": {"lattice_angstrom": [[-8.024, 0.0, 0.0], [-4.012, -12.035, 0.0], [5.338, 5.484, 41.553]], "species": ["Os", "Os", "Os", "Os", "Os", "Os", "Os", "Os", "Os", "Os", "Os", "Os", "Os", "Os", "Os", "Os", "Os", "Os", "Os", "Os", "Os", "Os", "Os", "Os", "Os", "Os", "Os", "Os", "Os", "Os", "P", "P", "P", "P", "P", "P", "P", "In", "In", "In", "In", "In", "In", "P", "P", "P", "P", "P", "P", "Al", "Al", "Al", "Al", "Al", "Al", "P", "P", "P", "P", "P", "P", "In", "In", "In", "In", "In", "In", "P", "P", "P", "P", "P", "P", "Al", "Al", "Al", "Al", "Al", "Al", "P", "P", "P", "P", "P", "P", "In", "In", "In", "In", "In", "In", "P", "P", "P", "P", "P", "P", "Al", "Al", "Al", "Al", "Al", "Al", "P", "P", "P", "P", "P", "P", "In", "In", "In", "In", "In", "In", "P", "P", "P", "P", "P", "P", "Al", "Al", "Al", "Al", "Al", "Al", "P", "P", "P", "P", "P", "P", "Os", "Os", "Os", "Os", "Os", "Os", "Os", "Os", "Os", "Os", "Os", "Os", "Os", "Os", "Os", "Os", "Os", "Os", "Os", "Os", "Os", "Os", "Os", "Os", "Os", "Os", "Os", "Os", "Os", "Os", "Os", "Os", "Os", "Os", "Os", "Os", "Os", "Os", "Os", "Os", "Os", "Os", "Os", "Os", "Os", "Os", "Os", "Os", "Os", "Os", "Os", "Os", "Os", "Os", "Os", "Os", "Os", "Os", "Os", "Os", "Os", "Os", "Os", "Os", "Os", "Os", "Os", "Os", "Os", "Os", "Os", "Os", "Os", "Os", "Os", "Os", "Os", "Os", "Os", "Os", "Os", "Os", "Os", "Os", "Os", "Os", "Os", "Os", "Os", "Os"], "cartesian_positions_angstrom": [[-8.206, -5.106, -15.535], [-10.889, -9.888, -15.504], [-8.218, -9.899, -15.492], [-1.535, -2.667, -15.482], [-0.184, -0.274, -15.482], [-6.857, -2.672, -15.485], [-5.52, -5.064, -15.467], [-2.871, -5.069, -15.461], [-5.536, -9.88, -15.465], [-6.877, -7.482, -15.469], [-4.203, -7.48, -15.462], [-5.526, -0.271, -15.442], [-9.549, -7.482, -15.457], [-2.865, -0.273, -15.436], [-4.192, -2.692, -15.382], [-1.477, -4.227, -13.405], [-6.903, -4.24, -13.398], [-8.201, -1.893, -13.369], [-6.869, -9.028, -13.37], [-10.884, -11.435, -13.355], [-4.211, -9.042, -13.352], [-8.198, -6.651, -13.357], [-2.879, -6.669, -13.348], [-9.56, -9.085, -13.356], [-5.538, -6.678, -13.355], [-5.523, -11.449, -13.342], [-5.553, -1.851, -13.303], [-2.836, -1.864, -13.28], [-8.206, -11.423, -13.285], [-4.181, -4.232, -13.114], [-0.165, -0.353, -11.616], [-9.542, -7.512, -11.593], [-5.569, -8.3, -11.525], [-2.782, -0.008, -11.492], [-5.605, 0.008, -11.481], [-5.804, -4.084, -11.4], [-2.537, -3.96, -11.41], [-9.95, -9.816, -10.082], [-5.977, -6.178, -9.964], [-5.971, -2.062, -9.865], [-2.108, -1.992, -9.84], [-6.07, -10.127, -9.786], [-2.074, -5.863, -9.724], [-3.929, -10.046, -8.39], [-8.036, -2.01, -8.35], [-7.974, -5.999, -8.325], [-8.086, -9.968, -8.268], [-4.079, -6.059, -8.224], [-4.049, -1.981, -8.199], [-7.996, 0.01, -7.042], [-8.002, -4.001, -7.011], [-4.004, -8.082, -6.994], [-8.022, -7.984, -6.981], [-8.042, -11.984, -6.969], [-4.027, -4.019, -6.959], [-10.028, -8.024, -5.695], [-1.991, -4.017, -5.714], [-6.011, -8.031, -5.699], [-6.027, -4.008, -5.685], [-10.042, -12.034, -5.693], [-5.997, -12.024, -5.728], [-10.03, -10.03, -4.14], [-2.006, -6.018, -4.14], [-6.018, -10.03, -4.14], [-6.018, -6.018, -4.14], [-6.018, -2.006, -4.14], [-2.006, -2.006, -4.14], [-8.024, -10.03, -2.588], [-8.024, -6.018, -2.588], [-4.012, -10.03, -2.588], [-4.012, -6.018, -2.588], [-4.012, -2.006, -2.588], [-8.024, -2.006, -2.588], [-8.024, -8.024, -1.294], [-8.024, -4.012, -1.294], [-4.012, -8.024, -1.294], [-4.012, -4.012, -1.294], [-8.024, -12.035, -1.294], [0.0, 0.0, -1.294], [-10.03, -8.024, 0.0], [-2.006, -4.012, 0.0], [-6.018, -8.024, 0.0], [-6.018, -4.012, 0.0], [-10.03, -12.035, 0.0], [-6.018, -12.035, 0.0], [-10.03, -10.03, 1.552], [-2.006, -6.018, 1.552], [-6.018, -10.03, 1.552], [-6.018, -6.018, 1.552], [-6.018, -2.006, 1.552], [-2.006, -2.006, 1.552], [-8.024, -10.03, 3.104], [-8.024, -6.018, 3.104], [-4.012, -10.03, 3.104], [-4.012, -6.018, 3.104], [-4.012, -2.006, 3.104], [-8.024, -2.006, 3.104], [-8.024, -8.024, 4.398], [-8.024, -4.012, 4.398], [-4.012, -8.024, 4.398], [-4.012, -4.012, 4.398], [-8.024, -12.035, 4.398], [0.0, 0.0, 4.398], [-10.027, -8.038, 5.703], [-2.041, -3.996, 5.691], [-6.015, -8.018, 5.704], [-5.984, -4.019, 5.708], [-9.995, -12.052, 5.706], [-6.053, -12.065, 5.695], [-2.048, -6.004, 7.21], [-6.059, -10.051, 7.208], [-9.918, -10.049, 7.248], [-2.325, -2.016, 7.277], [-5.9, -6.015, 7.263], [-5.847, -2.019, 7.274], [-8.102, -2.007, 8.385], [-3.988, -9.926, 8.665], [-8.004, -6.127, 8.674], [-7.966, -10.182, 8.906], [-3.942, -5.892, 8.924], [-4.106, -2.036, 9.244], [-0.11, -0.012, 9.599], [-8.139, -3.997, 9.596], [-7.796, -8.1, 10.035], [-3.773, -7.977, 10.058], [-8.14, -11.937, 10.636], [-4.129, -4.153, 10.678], [-1.714, -0.332, 11.242], [-6.578, -0.352, 11.244], [-5.773, -7.879, 11.273], [-1.672, -3.681, 11.296], [-9.761, -8.22, 11.315], [-6.652, -3.668, 11.314], [-1.573, -1.972, 12.904], [-6.813, -1.966, 12.913], [-4.187, -11.631, 12.983], [-8.205, -4.468, 13.019], [-2.904, -4.459, 13.072], [-6.906, -11.613, 13.081], [-5.481, -4.462, 13.091], [-8.238, -9.21, 13.102], [-4.233, -6.837, 13.106], [-9.514, -11.614, 13.112], [-10.927, -9.246, 13.114], [-6.887, -6.836, 13.122], [-9.567, -6.793, 13.137], [-5.557, -9.237, 13.137], [-4.195, -2.025, 13.156], [-8.214, -1.207, 15.109], [-2.853, -1.188, 15.191], [-9.564, -8.422, 15.213], [-6.896, -8.418, 15.216], [-5.554, -1.192, 15.198], [-4.213, -8.419, 15.217], [-5.549, -6.021, 15.218], [-1.519, -3.606, 15.203], [-6.886, -3.607, 15.206], [-2.885, -6.01, 15.228], [-4.199, -3.604, 15.225], [-10.894, -10.833, 15.224], [-5.538, -10.858, 15.236], [-8.208, -10.793, 15.257], [-8.22, -5.994, 15.251], [-4.211, -6.823, 17.409], [-6.882, -6.825, 17.412], [-5.546, -9.234, 17.398], [-9.561, -6.827, 17.407], [-8.222, -9.219, 17.415], [-6.877, -11.642, 17.399], [-10.895, -9.23, 17.402], [-9.555, -11.638, 17.396], [-4.205, -1.999, 17.39], [-4.201, -11.657, 17.385], [-6.886, -2.005, 17.369], [-5.546, -4.415, 17.386], [-1.524, -2.004, 17.367], [-8.217, -4.406, 17.392], [-2.865, -4.412, 17.388], [-4.209, -8.418, 19.566], [-6.882, -8.417, 19.571], [-5.541, -10.827, 19.561], [-9.56, -8.416, 19.572], [-8.219, -10.824, 19.567], [-2.868, -1.199, 19.555], [-10.895, -10.826, 19.56], [-5.548, -1.197, 19.554], [-4.208, -3.602, 19.555], [-8.218, -1.199, 19.554], [-6.882, -3.598, 19.559], [-5.546, -6.008, 19.567], [-1.533, -3.598, 19.559], [-8.222, -6.008, 19.566], [-2.872, -6.008, 19.567], [-4.207, -6.824, 21.738], [-6.884, -6.82, 21.738], [-5.542, -9.23, 21.738], [-9.558, -6.822, 21.74], [-8.222, -9.228, 21.74], [-6.881, -11.637, 21.728], [-10.895, -9.231, 21.737], [-9.56, -11.637, 21.731], [-4.211, -2.007, 21.723], [-4.204, -11.638, 21.731], [-6.882, -2.005, 21.732], [-5.546, -4.415, 21.73], [-1.531, -2.008, 21.726], [-8.221, -4.416, 21.73], [-2.871, -4.416, 21.73], [-4.198, -8.418, 23.905], [-6.883, -8.417, 23.897], [-5.538, -10.822, 23.896], [-9.569, -8.416, 23.908], [-8.227, -10.823, 23.895], [-2.874, -1.208, 23.879], [-10.893, -10.811, 23.911], [-5.547, -1.191, 23.902], [-4.211, -3.594, 23.888], [-8.221, -1.192, 23.9], [-6.888, -3.596, 23.887], [-5.543, -6.014, 23.906], [-1.536, -3.6, 23.891], [-8.226, -6.01, 23.913], [-2.871, -6.015, 23.91]]}, "structure_relaxed_in_r2scan": {"lattice_angstrom": [[-8.024, 0.0, 0.0], [-4.012, -12.035, 0.0], [5.329, 5.452, 41.503]], "species": ["Os", "Os", "Os", "Os", "Os", "Os", "Os", "Os", "Os", "Os", "Os", "Os", "Os", "Os", "Os", "Os", "Os", "Os", "Os", "Os", "Os", "Os", "Os", "Os", "Os", "Os", "Os", "Os", "Os", "Os", "P", "P", "P", "P", "P", "P", "P", "In", "In", "In", "In", "In", "In", "P", "P", "P", "P", "P", "P", "Al", "Al", "Al", "Al", "Al", "Al", "P", "P", "P", "P", "P", "P", "In", "In", "In", "In", "In", "In", "P", "P", "P", "P", "P", "P", "Al", "Al", "Al", "Al", "Al", "Al", "P", "P", "P", "P", "P", "P", "In", "In", "In", "In", "In", "In", "P", "P", "P", "P", "P", "P", "Al", "Al", "Al", "Al", "Al", "Al", "P", "P", "P", "P", "P", "P", "In", "In", "In", "In", "In", "In", "P", "P", "P", "P", "P", "P", "Al", "Al", "Al", "Al", "Al", "Al", "P", "P", "P", "P", "P", "P", "Os", "Os", "Os", "Os", "Os", "Os", "Os", "Os", "Os", "Os", "Os", "Os", "Os", "Os", "Os", "Os", "Os", "Os", "Os", "Os", "Os", "Os", "Os", "Os", "Os", "Os", "Os", "Os", "Os", "Os", "Os", "Os", "Os", "Os", "Os", "Os", "Os", "Os", "Os", "Os", "Os", "Os", "Os", "Os", "Os", "Os", "Os", "Os", "Os", "Os", "Os", "Os", "Os", "Os", "Os", "Os", "Os", "Os", "Os", "Os", "Os", "Os", "Os", "Os", "Os", "Os", "Os", "Os", "Os", "Os", "Os", "Os", "Os", "Os", "Os", "Os", "Os", "Os", "Os", "Os", "Os", "Os", "Os", "Os", "Os", "Os", "Os", "Os", "Os", "Os"], "cartesian_positions_angstrom": [[-8.198, -5.076, -15.513], [-10.879, -9.869, -15.468], [-8.21, -9.88, -15.461], [-1.525, -2.648, -15.472], [-0.172, -0.263, -15.466], [-6.847, -2.649, -15.465], [-5.519, -5.048, -15.463], [-2.857, -5.048, -15.454], [-5.525, -9.858, -15.454], [-6.868, -7.462, -15.457], [-4.194, -7.443, -15.438], [-5.521, -0.263, -15.432], [-9.542, -7.468, -15.441], [-2.856, -0.258, -15.426], [-4.185, -2.652, -15.383], [-1.469, -4.207, -13.395], [-6.887, -4.214, -13.395], [-8.199, -1.855, -13.376], [-6.859, -9.002, -13.374], [-10.878, -11.429, -13.317], [-4.208, -9.002, -13.346], [-8.216, -6.628, -13.356], [-2.858, -6.648, -13.345], [-9.547, -9.033, -13.331], [-5.545, -6.657, -13.338], [-5.512, -11.436, -13.33], [-5.546, -1.819, -13.296], [-2.831, -1.82, -13.303], [-8.19, -11.411, -13.247], [-4.155, -4.192, -13.109], [-0.175, -0.375, -11.606], [-9.541, -7.454, -11.578], [-5.565, -8.342, -11.509], [-2.759, 0.008, -11.474], [-5.576, -0.017, -11.48], [-5.784, -4.125, -11.382], [-2.515, -4.069, -11.351], [-9.983, -9.79, -10.167], [-5.972, -6.216, -9.976], [-5.986, -2.088, -9.867], [-2.127, -2.047, -9.876], [-6.088, -10.134, -9.73], [-2.068, -5.919, -9.637], [-3.922, -10.052, -8.407], [-8.058, -2.027, -8.369], [-7.947, -6.017, -8.308], [-8.143, -9.98, -8.3], [-4.107, -6.072, -8.208], [-4.053, -1.985, -8.221], [-8.003, -0.008, -7.06], [-8.001, -4.005, -7.014], [-4.013, -8.095, -6.99], [-8.028, -8.004, -6.985], [-8.058, -11.993, -6.98], [-4.034, -4.019, -6.964], [-10.033, -8.027, -5.687], [-1.996, -4.019, -5.709], [-6.02, -8.039, -5.69], [-6.029, -4.006, -5.674], [-10.055, -12.036, -5.687], [-6.007, -12.023, -5.728], [-10.03, -10.03, -4.14], [-2.006, -6.018, -4.14], [-6.018, -10.03, -4.14], [-6.018, -6.018, -4.14], [-6.018, -2.006, -4.14], [-2.006, -2.006, -4.14], [-8.024, -10.03, -2.588], [-8.024, -6.018, -2.588], [-4.012, -10.03, -2.588], [-4.012, -6.018, -2.588], [-4.012, -2.006, -2.588], [-8.024, -2.006, -2.588], [-8.024, -8.024, -1.294], [-8.024, -4.012, -1.294], [-4.012, -8.024, -1.294], [-4.012, -4.012, -1.294], [-8.024, -12.035, -1.294], [0.0, 0.0, -1.294], [-10.03, -8.024, 0.0], [-2.006, -4.012, 0.0], [-6.018, -8.024, 0.0], [-6.018, -4.012, 0.0], [-10.03, -12.035, 0.0], [-6.018, -12.035, 0.0], [-10.03, -10.03, 1.552], [-2.006, -6.018, 1.552], [-6.018, -10.03, 1.552], [-6.018, -6.018, 1.552], [-6.018, -2.006, 1.552], [-2.006, -2.006, 1.552], [-8.024, -10.03, 3.104], [-8.024, -6.018, 3.104], [-4.012, -10.03, 3.104], [-4.012, -6.018, 3.104], [-4.012, -2.006, 3.104], [-8.024, -2.006, 3.104], [-8.024, -8.024, 4.398], [-8.024, -4.012, 4.398], [-4.012, -8.024, 4.398], [-4.012, -4.012, 4.398], [-8.024, -12.035, 4.398], [0.0, 0.0, 4.398], [-10.025, -8.029, 5.702], [-2.039, -3.988, 5.691], [-6.015, -8.011, 5.703], [-5.983, -4.011, 5.712], [-9.995, -12.042, 5.708], [-6.053, -12.061, 5.692], [-2.037, -5.997, 7.219], [-6.059, -10.046, 7.213], [-9.901, -10.038, 7.26], [-2.334, -2.009, 7.287], [-5.884, -6.01, 7.276], [-5.848, -2.009, 7.285], [-8.108, -1.988, 8.381], [-3.982, -9.922, 8.663], [-7.99, -6.103, 8.682], [-7.952, -10.153, 8.924], [-3.924, -5.898, 8.935], [-4.113, -2.028, 9.252], [-0.123, 0.001, 9.588], [-8.145, -3.973, 9.59], [-7.792, -8.062, 10.057], [-3.767, -7.986, 10.063], [-8.146, -11.936, 10.666], [-4.124, -4.15, 10.709], [-1.694, -0.329, 11.284], [-6.631, -0.348, 11.294], [-5.756, -7.87, 11.287], [-1.656, -3.686, 11.334], [-9.76, -8.243, 11.308], [-6.689, -3.663, 11.356], [-1.585, -1.975, 12.927], [-6.818, -1.966, 12.948], [-4.195, -11.64, 12.993], [-8.207, -4.465, 13.019], [-2.902, -4.461, 13.101], [-6.914, -11.633, 13.109], [-5.477, -4.458, 13.091], [-8.252, -9.205, 13.096], [-4.246, -6.852, 13.126], [-9.509, -11.636, 13.134], [-10.917, -9.236, 13.126], [-6.886, -6.853, 13.144], [-9.571, -6.831, 13.147], [-5.572, -9.234, 13.151], [-4.199, -2.027, 13.133], [-8.221, -1.207, 15.129], [-2.869, -1.198, 15.202], [-9.565, -8.405, 15.215], [-6.9, -8.415, 15.224], [-5.548, -1.204, 15.206], [-4.221, -8.432, 15.212], [-5.555, -6.013, 15.219], [-1.517, -3.597, 15.225], [-6.897, -3.604, 15.228], [-2.881, -6.013, 15.236], [-4.21, -3.583, 15.217], [-10.9, -10.818, 15.237], [-5.547, -10.842, 15.252], [-8.217, -10.784, 15.259], [-8.227, -5.99, 15.253], [-4.215, -6.829, 17.374], [-6.889, -6.831, 17.389], [-5.549, -9.234, 17.382], [-9.564, -6.828, 17.383], [-8.225, -9.228, 17.389], [-6.886, -11.644, 17.372], [-10.897, -9.23, 17.382], [-9.556, -11.644, 17.368], [-4.206, -2.007, 17.399], [-4.208, -11.659, 17.362], [-6.883, -2.011, 17.384], [-5.55, -4.414, 17.364], [-1.533, -2.012, 17.381], [-8.22, -4.403, 17.387], [-2.869, -4.413, 17.367], [-4.213, -8.404, 19.551], [-6.884, -8.406, 19.563], [-5.547, -10.817, 19.558], [-9.562, -8.405, 19.566], [-8.222, -10.815, 19.564], [-2.874, -1.189, 19.547], [-10.895, -10.816, 19.566], [-5.549, -1.188, 19.547], [-4.209, -3.598, 19.542], [-8.222, -1.188, 19.544], [-6.881, -3.594, 19.561], [-5.547, -6.003, 19.561], [-1.537, -3.596, 19.56], [-8.224, -6.001, 19.559], [-2.876, -6.002, 19.565], [-4.212, -6.833, 21.71], [-6.886, -6.829, 21.708], [-5.546, -9.242, 21.721], [-9.56, -6.831, 21.706], [-8.224, -9.24, 21.721], [-6.885, -11.65, 21.704], [-10.896, -9.242, 21.722], [-9.561, -11.646, 21.702], [-4.21, -2.02, 21.712], [-4.21, -11.647, 21.698], [-6.885, -2.022, 21.715], [-5.552, -4.423, 21.716], [-1.535, -2.021, 21.711], [-8.22, -4.42, 21.712], [-2.873, -4.423, 21.716], [-4.204, -8.421, 23.87], [-6.885, -8.418, 23.877], [-5.543, -10.826, 23.893], [-9.569, -8.414, 23.875], [-8.226, -10.829, 23.89], [-2.878, -1.205, 23.882], [-10.893, -10.817, 23.906], [-5.551, -1.198, 23.89], [-4.214, -3.602, 23.887], [-8.222, -1.189, 23.888], [-6.886, -3.598, 23.898], [-5.546, -6.016, 23.903], [-1.542, -3.607, 23.894], [-8.227, -6.017, 23.909], [-2.874, -6.016, 23.908]]}}], "notes_on_the_results": {"notes": ["in cells 1, 2 and 3 the two interfaces together are rich in the semiconductor's anions, as the search could choose among a face's endings and add atoms; a real contact with fewer to draw on could have another barrier", "the search could add or remove atoms at the chemical potentials given, as if from a reservoir, and the interface energy includes what that gained; had the two crystals been their only source, with pure elements left over or the alloy's proportions shifted, the same cells would give 1.82 J/m², or less if those elements reacted in turn", "along (001) this ordered alloy is a stack of pure planes, and the search tried only three of each face's four endings, so which parent compound's layer meets the contact, and a surplus of up to a plane, may come from that limit or from only a slight preference"]}, "run_times": ["structure search with the learned potential PET-MAD, 5 runs (101 to 223 atoms): 317 to 1,056 s each on 16 vCPUs (AMD EPYC, Intel Xeon).", "r²SCAN relaxation in our DFT code, 2 runs (101 to 183 atoms): 121 to 784 s each on 16 vCPUs (AMD EPYC, Intel Xeon).", "r²SCAN single point in our DFT code (101 atoms): 382 s on 16 vCPUs (AMD EPYC).", "r²SCAN single point in our DFT code, 2 runs (183 to 223 atoms): 133 to 182 s each on 60 vCPUs (AMD EPYC).", "r²SCAN relaxation in our DFT code (223 atoms): 435 s on 60 vCPUs (AMD EPYC)."]}